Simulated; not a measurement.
{"formula": "CaMgRh", "space_group": "Imma", "property": "orbital make-up of the electronic states", "method": {"name": "r²SCAN, with Löwdin's projections of the states", "program": "our DFT code", "known_error": "In our tests on 61 crystals, our DFT code and VASP agreed within 0.05 eV on a centre and 1 point on a share nine times in ten, but another choice of orbitals often changes a share by 10 to 60% of itself, and typically moves a centre by 0.1 eV, or by 0.3 for an early metal's d and 0.7 for a metal's p."}, "notes": ["Our DFT code projects the states on free atoms' orbitals, made orthogonal by Löwdin's method, and our own script averages over energy, so counts and shares are approximate.", "A shell's centre is the mean energy of the middle 80% of its filled states, over all its element's atoms, and its marks are the means around their 10% and 90% points. Its count includes its share of the bonds, so a formally empty shell has one too.", "Energies are from the Fermi level, and states are counted down to −12 eV. A shell may have gaps between its marks, so its centre is a mean and needn't be a level. Weight in a distant band can pull a mark far out, and the centre too.", "Densities of states are of both spins, and are converged to about 5%, except beside narrow peaks and in dips. Those at the Fermi level are averaged over about 0.1 eV, so beside a steep edge they take in its tail.", "The empty d shell of Ca is projected on for the shares, and not for the counts.", "The d shell of Ca is wide enough to take in part of the neighbours' states, so its weight at the Fermi level can be too high."], "caution": "Some of these results are doubtful; see the notes after them.", "structure": {"cell": {"a": 5.934, "b": 5.937, "c": 7.049}, "sites": [["Ca", "4e", 0, 0.25, 0.6589], ["Mg", "4c", 0.25, 0.25, 0.25], ["Rh", "4a", 0, 0, 0]], "relaxed_in": "r²SCAN", "starting_structure": "a calculated one from the Alexandria database"}, "values": {"filled_shells": {"Rh 4d": {"electrons_per_atom": 9.0, "centre_eV": -1.82, "lower_mark_eV": -2.8, "upper_mark_eV": -0.7}}, "states_at_the_fermi_level_per_eV_per_atom": 0.46, "mean_states_per_eV_per_atom_in_ranges_from_the_fermi_level": {"−1.5 to 0 eV": 0.81, "−0.3 to 0 eV": 0.49, "0 to 0.3 eV": 0.53, "0 to 1.5 eV": 0.5}, "shares_at_the_fermi_level_percent": {"Rh 4d": 29, "Ca 3d": 25, "the rest": 46}, "states_at_the_fermi_level_per_eV_per_atom_of_its_element": {"Ca 3d": 0.34, "Rh 4d": 0.41}}, "ground_state": {"method": "r²SCAN", "program": "our DFT code", "energy_above_hull_meV_per_atom": 55, "magnetic_order": "none"}, "notes_on_the_results": {"notes": ["Within 1.5 eV of the Fermi level the density of states, per eV and atom and averaged over about 0.1 eV, is highest (2.27) at the lower end of that range. Within 1.5 eV of the Fermi level it is lowest (0.42) at +0.90 eV.", "The rest of the states lies in shells that aren't named, such as most elements' outer s, or in no orbital, as between the atoms. At the Fermi level it is so large that the named shells are a poor description. Most metals' empty p shells aren't projected on, so their neighbours' counts and shares take in part of that weight.", "The remaining notes are on the crystal's structure and ground state.", "Another structure of this formula, one from OQMD in space group Pnma, lies 47 meV per atom below the crystal."]}, "run_times": {"this_property": ["Our DFT code, r²SCAN single point with density of states, 2 runs (6 atoms, 9×9×9 k-mesh, 16×16×16 k-mesh for the density of states): 20 s each on 16 vCPUs (Intel Xeon).", "Of these, the runs added for the analysis of the shells (methods run: r²SCAN) used 5.3 vCPU-minutes.", "Of these, the runs added for the analysis of the Fermi level (methods run: r²SCAN) used 5.3 vCPU-minutes.", "A calculation may also rest on runs that weren't added for it."]}}